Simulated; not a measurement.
{"formula": "TaNb3W2Mo6", "space_group": "Immm", "property": "electric field gradients and quadrupole couplings", "method": {"name": "r²SCAN", "program": "dft", "known_error": "In our tests on 74 crystals, 83 quadrupole couplings of various elements lay typically 10% from the measured ones, and within 25% four times in five, though small ones can be far off."}, "notes": ["Spin–orbit coupling is left out, which can move the gradients at and beside Ta and W. In our tests it moved some heavy elements' by next to nothing, and Bi's in Bi₂Se₃ by over half."], "caution": "Some of these results are doubtful; see the notes after them.", "structure": {"cell": {"a": 4.552, "b": 8.986, "c": 9.601}, "sites": [["Ta", "2a", 0, 0, 0], ["Nb", "2d", 0.5, 0, 0.5], ["Nb", "4j", 0.5, 0, 0.1693], ["W", "4i", 0, 0, 0.3333], ["Mo", "4h", 0, 0.2472, 0.5], ["Mo", "8l", 0, 0.2493, 0.1676]], "relaxed_in": "r²SCAN", "starting_structure": "a calculated one from the Alexandria database"}, "values": {"sites": null}, "ground_state": {"method": "r²SCAN", "program": "dft", "energy_above_hull_meV_per_atom": 51, "magnetic_order": "none"}, "notes_on_the_results": {"notes": ["The gradients are for atoms at rest. Vzz is the tensor's principal value of largest size, in 10²¹ V/m², and η its asymmetry. C_Q is the size of eQVzz/h, for ⁹³Nb, which has spin 9/2 and Q = −320 mb (Stone, IAEA, INDC(NDS)-0833, 2021). A site's number counts its element's sites in the structure's order. None is given as a value, since a gradient at Nb didn't settle.", "At Nb1, Vzz = +1.70 along b and η = 0.10, so ⁹³Nb has C_Q = 13.1 MHz and its highest NQR line at 2.19 MHz. A coarser mesh of k-points changes it by 24%.", "The gradient at Nb2 didn't settle, since its Vzz of about +0.12 changes by 0.37 on a coarser mesh of k-points.", "By Löwdin's projections, Nb1's d orbitals hold 4.32 electrons, and dxy + dx²−y² − (dxz + dyz)/2 − dz² is +0.03, with z along the axis of Vzz. These counts move charge from anions to cations, so they compare only between sites with like neighbours, and to about 0.03 electron. A positive imbalance makes Vzz more positive, but uneven p orbitals, which aren't counted, often outweigh it.", "Vzz at other sites: Ta +8.86, W +6.42, Mo1 +1.41, Mo2 +1.33.", "At another element's site that isn't called unsure, a coarser mesh of k-points may change the gradient by up to a quarter, or by 0.04 × 10²¹ V/m² where it is small."]}, "run_times": {"this_property": ["r²SCAN single point with electric field gradients, 2 runs (12 atoms): 11 s (540 k-points) and 16 s (1,029 k-points) on 16 vCPUs (AMD EPYC).", "r²SCAN single point (12 atoms, 540 k-points): 20 s on 16 vCPUs (AMD EPYC).", "Together these used 13 vCPU-minutes."]}}